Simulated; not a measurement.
{"formula": "ErPtSb", "space_group": "F-43m", "property": "Bader charges", "method": {"name": "r²SCAN, with Bader's analysis of the density", "program": "our DFT code", "known_error": "In our tests on ten compounds of lanthanides with 4f in the core, our DFT code's charge on the lanthanide was 0.03 to 0.08 e higher than VASP's, and no other element's differed by more."}, "notes": ["A Bader charge is not an oxidation state: in a salt it's usually smaller, and in an alloy it also counts how the atoms share the space.", "Our own script averages the atoms' charges, and gives any maximum of the density on a bond between two like atoms of a non-metal or metalloid to those atoms.", "The values leave out spin–orbit coupling.", "The remaining notes are on the crystal's structure and ground state.", "Er is calculated as trivalent, with its 4f electrons held in the core, so their moment and levels are left out. Its PAW file is pslibrary's, regenerated with an added f projector that was set by agreement with VASP.", "The ground state's band edges weren't searched for again with spin–orbit coupling, so its gap with that may be too wide. The ground state's two gaps alone don't show whether spin–orbit coupling has inverted the bands.", "With spin–orbit coupling a gap in r²SCAN is usually too narrow, unless the bands are inverted, so it needn't be nearer the real one than the gap without.", "The ground state's values with spin–orbit coupling are our DFT code's without it, plus the changes that VASP finds in r²SCAN, since our DFT code can't add it with our PAW files that hold 4f electrons in the core."], "caution": "The crystal's structure or ground state is in some doubt; see the notes after the results.", "values": {"mean_charges_e": {"Er": 1.69, "Pt": -1.48, "Sb": -0.21}, "mean_basin_volumes_Å3": {"Er": 15.8, "Pt": 26.0, "Sb": 27.8}}, "structure": {"cell": {"a": 6.53}, "sites": [["Er", "4a", 0, 0, 0], ["Pt", "4c", 0.25, 0.25, 0.25], ["Sb", "4b", 0.5, 0.5, 0.5]], "relaxed_in": "r²SCAN", "starting_structure": "a calculated one from the Materials Project"}, "ground_state": {"method": "r²SCAN", "program": "our DFT code", "energy_above_hull_meV_per_atom": 0, "magnetic_order_without_4f_moments": "none"}, "notes_on_the_results": {"notes": ["The remaining notes are on the crystal's structure and ground state.", "Without spin–orbit coupling, a narrow gap in r²SCAN of a compound of Sb, Te, Hg or Tl can be too wide as well as too narrow."]}, "run_times": {"this_property": ["Our DFT code, r²SCAN single point with Bader charges (3 atoms, 8×8×8 k-mesh): 7 s on 4 vCPUs (AMD EPYC)."]}}